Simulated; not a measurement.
{"material": "Al on BAs(110)", "family": "semiconductors under one contact", "design": {"semiconductor": "BAs", "face": "(110)", "contact": "Al"}, "name": "Al on BAs(110)", "semiconductor": "BAs", "semiconductor_face": "(110)", "contact": "Al", "contact_structure": "fcc", "contact_space_group": "Fm-3m", "spin": "none, so any magnetic order is left out", "terminating_element": null, "segregated_element": null, "method": "Periodic cells of alternating semiconductor and contact, each with two interfaces and its own orientation of the contact, which takes the strain. The learned potential PET-MAD chose each cell's endings and arrangement. Our DFT code then relaxed all but the semiconductor's middle in r²SCAN (PAW, 480 eV). A barrier joins r²SCAN's Fermi level to the bulk's HSE06 band edges through the electrostatic potential in that middle, with spin–orbit coupling in the valence edge. It and the interface energy are means of the cell's two interfaces. The interface energy is against the bulk semiconductor and the strained contact, whose strain energy is the learned potential's, at the chemical potentials given, and against the pure element for any added atoms. A relaxation has settled once its forces are under 0.12 eV/Å and the next step promises under 0.03 eV, or once they are under 0.35 eV/Å and two steps have gained under 0.03 eV.", "check_against_measurements": {"summary": "The calculated electron barriers were compared with 84 published values, for cleanly laid metals and a few silicides on 16 semiconductors, and their difference between two semiconductors under one contact was 0.42 eV off (root mean square), or 0.38 eV without two partly finished cases. Diamond, SiC, GaN and ZnO were then set aside, as their barriers had been 0.6 to 1.2 eV off in separate checks of changing the contact, and on the other eleven it was 0.30 eV off, against 0.58 eV for predicting none, with barriers that were 0.16 eV too low on average, and nearly 0.4 eV on ZnS, ZnTe and CdTe. The difference between two contacts on one III–V crystal was worse than predicting none, and so was that between two nitrides or other such compounds on Si or Ge. On Ge, counting a later comparison, six of the seven contacts that were calculated under 0.35 eV measure 0.49 to 0.60. The ordered alloys, InAs, GaSb, AlSb, AlP, BP, BAs, BeTe, CdSe, the polar faces of CdS, compound contacts on any of these but Si and Ge, hole barriers, interface energies and the effect of changing the face are unchecked.", "properties": {"electron barrier": {"bar": "missed, with an error in a change of 0.42 eV, against a bar of 0.40 and 1.50 for predicting no change, once two partly finished cases are counted", "least_change_taken_as_resolved": "0.45 eV"}}, "failed": {"a barrier's change between two contacts on one III–V crystal": "an error in a change of 0.22 eV, against a bar of 0.40 and 0.17 for predicting no change", "a barrier's change between two nitrides or other such compounds on Si or Ge": "an error in a change of 0.36 eV, against a bar of 0.40 and 0.26 for predicting no change"}}, "notes": ["arsenic's chemical potential is against its layers as r²SCAN relaxed them, which lie much further apart than in grey arsenic", "every interface is clean and at 0 K; the search lets the outer 3 to 4 Å of each crystal mix, which for a reactive metal can take up most or all of the contact, as that may be only 11 Å thick", "the search is short and can miss the lowest arrangement, and the barriers have no image lowering or band bending", "the k-mesh is shifted to leave out the zone's centre, so states at a band's very edge aren't sampled; a negative barrier means that the Fermi level lies in the band, and its size is rough", "VASP supplied the band edges' small steps from the k-mesh to the true extrema, and the spin–orbit shift"], "caution": "Some of these results are doubtful; see the notes after them.", "electron_barrier_eV": 1.57, "hole_barrier_eV": 0.2, "hse06_band_gap_eV": 1.76, "interface_energy_J_per_m2": 0.95, "values_are": "means over the cells", "cells_without_a_result": 0, "barrier_standard_error_eV": 0.07, "barrier_standard_error_is": "from the 0.14 eV by which such a contact's cells usually scatter", "chemical_potentials_against_the_elements_eV": {"B": -0.1, "As": -0.1, "Al": 0.0}, "cells": [{"contact_face": "(100)", "contact_strains_percent": [3.8, -2.1], "area_angstrom2": 48.6, "formula": "Al41As37B33", "electron_barrier_eV": 1.53, "hole_barrier_eV": 0.23, "interface_energy_J_per_m2": 0.99, "k_mesh": [4, 4, 1], "largest_force_eV_per_angstrom": 0.058, "relaxation_settled": true, "thickest_mixed_layer_angstrom": 1.5, "contact_atoms": 41, "contact_atoms_over_3.6_angstrom_from_the_semiconductors": 27, "structure_from_the_learned_potential": {"lattice_angstrom": [[3.384, 4.786, 0.0], [-6.769, 4.786, 0.0], [1.877, -1.92, 34.706]], "species": ["Al", "Al", "Al", "Al", "Al", "Al", "Al", "Al", "Al", "As", "Al", "Al", "As", "B", "As", "As", "As", "B", "B", "As", "B", "As", "As", "B", "As", "B", "B", "As", "B", "As", "B", "As", "B", "As", "B", "As", "B", "As", "B", "As", "B", "As", "B", "As", "B", "As", "B", "As", "B", "As", "B", "As", "B", "As", "B", "As", "B", "As", "B", "As", "B", "As", "B", "As", "B", "As", "B", "As", "B", "As", "B", "As", "B", "B", "As", "As", "As", "B", "As", "B", "As", "Al", "Al", "Al", "Al", "Al", "Al", "Al", "Al", "Al", "Al", "Al", "Al", "Al", "Al", "Al", "Al", "Al", "Al", "Al", "Al", "Al", "Al", "Al", "Al", "Al", "Al", "Al", "Al", "Al", "Al"], "cartesian_positions_angstrom": [[-0.742, 5.453, -14.454], [-0.168, 1.578, -14.374], [-4.723, 4.628, -14.256], [-2.987, 7.162, -14.234], [-2.487, 2.997, -14.195], [1.499, 3.868, -14.106], [-2.628, 5.149, -12.47], [-5.096, 6.517, -12.272], [0.149, 5.38, -12.061], [-0.634, 0.493, -11.996], [-1.536, 7.021, -10.722], [-1.757, 2.285, -10.505], [-3.397, 4.063, -10.398], [1.682, 2.469, -10.208], [0.107, 3.734, -10.19], [-3.458, 8.432, -10.183], [-5.088, 6.04, -8.506], [-3.375, 4.866, -8.486], [0.006, 0.015, -8.448], [-1.655, 6.0, -8.448], [-0.01, 4.751, -8.386], [1.666, 5.936, -8.376], [-3.382, 3.608, -6.806], [1.69, 2.404, -6.775], [-3.368, 8.371, -6.77], [-1.674, 7.191, -6.765], [-1.699, 2.391, -6.741], [-0.01, 3.564, -6.736], [-3.381, 4.789, -5.092], [-1.688, 5.99, -5.077], [0.005, 0.002, -5.079], [-5.07, 5.986, -5.086], [-0.004, 4.784, -5.067], [-1.697, 1.194, -5.062], [-1.692, 7.18, -3.384], [-3.384, 3.59, -3.384], [-5.077, 7.18, -3.384], [-3.384, 8.376, -3.384], [-1.692, 2.393, -3.384], [0.0, 3.59, -3.384], [-3.384, 4.786, -1.692], [-1.692, 5.983, -1.692], [-6.769, 4.786, -1.692], [-5.077, 5.983, -1.692], [0.0, 4.786, -1.692], [-1.692, 1.197, -1.692], [-1.692, 7.18, 0.0], [-3.384, 3.59, 0.0], [1.692, 2.393, 0.0], [-3.384, 8.376, 0.0], [-1.692, 2.393, 0.0], [0.0, 3.59, 0.0], [-3.384, 4.786, 1.692], [-1.692, 5.983, 1.692], [0.0, 0.0, 1.692], [-5.077, 5.983, 1.692], [0.0, 4.786, 1.692], [1.692, 5.983, 1.692], [-1.692, 7.18, 3.384], [-3.384, 3.59, 3.384], [-5.077, 7.18, 3.384], [-3.384, 8.376, 3.384], [-1.692, 2.393, 3.384], [0.0, 3.59, 3.384], [-3.374, 4.785, 5.084], [-1.689, 5.996, 5.086], [-0.016, 0.004, 5.074], [-5.073, 5.96, 5.06], [-0.0, 4.785, 5.072], [-1.704, 1.194, 5.08], [1.683, 2.374, 6.718], [0.007, 3.549, 6.724], [-1.701, 7.254, 6.747], [-1.689, 2.383, 6.766], [-3.424, 8.393, 6.773], [-3.358, 3.601, 6.804], [-5.1, 5.929, 8.393], [-3.392, 4.837, 8.456], [-1.824, 6.144, 8.456], [3.362, 4.781, 8.469], [-1.537, 1.374, 8.588], [0.016, 4.648, 8.901], [-0.961, 2.901, 10.534], [-3.621, 8.812, 10.522], [-3.156, 4.524, 10.59], [-1.468, 7.106, 10.684], [-5.301, 6.532, 10.75], [1.163, 3.735, 12.445], [-1.135, 5.12, 12.463], [-2.834, 2.653, 12.497], [-5.084, 4.378, 12.512], [-0.567, 1.149, 12.515], [-3.37, 6.746, 12.532], [-3.098, 4.742, 14.441], [-0.852, 3.161, 14.48], [-5.377, 6.373, 14.432], [-1.409, 7.144, 14.493], [0.837, 5.557, 14.52], [-3.688, 8.726, 14.512], [-2.831, 2.779, 16.473], [-0.557, 1.178, 16.459], [-5.064, 4.37, 16.449], [-1.146, 5.142, 16.467], [1.104, 3.551, 16.474], [-3.389, 6.743, 16.462], [0.843, 5.568, 18.423], [-3.658, 8.742, 18.408], [-1.447, 7.156, 18.477], [-0.898, 3.131, 18.483], [-5.364, 6.358, 18.433], [-3.074, 4.774, 18.461]]}, "structure_relaxed_in_r2scan": {"lattice_angstrom": [[3.384, 4.786, 0.0], [-6.769, 4.786, 0.0], [1.894, -1.887, 34.7]], "species": ["Al", "Al", "Al", "Al", "Al", "Al", "Al", "Al", "Al", "As", "Al", "Al", "As", "B", "As", "As", "As", "B", "B", "As", "B", "As", "As", "B", "As", "B", "B", "As", "B", "As", "B", "As", "B", "As", "B", "As", "B", "As", "B", "As", "B", "As", "B", "As", "B", "As", "B", "As", "B", "As", "B", "As", "B", "As", "B", "As", "B", "As", "B", "As", "B", "As", "B", "As", "B", "As", "B", "As", "B", "As", "B", "As", "B", "B", "As", "As", "As", "B", "As", "B", "As", "Al", "Al", "Al", "Al", "Al", "Al", "Al", "Al", "Al", "Al", "Al", "Al", "Al", "Al", "Al", "Al", "Al", "Al", "Al", "Al", "Al", "Al", "Al", "Al", "Al", "Al", "Al", "Al", "Al", "Al"], "cartesian_positions_angstrom": [[-0.801, 5.392, -14.403], [-0.116, 1.533, -14.375], [-4.709, 4.629, -14.257], [-2.998, 7.155, -14.177], [-2.533, 2.932, -14.172], [1.502, 3.879, -14.085], [-2.662, 5.122, -12.466], [-5.073, 6.507, -12.217], [0.139, 5.302, -12.03], [-0.643, 0.467, -12.007], [-1.561, 7.037, -10.748], [-1.766, 2.289, -10.531], [-3.396, 4.068, -10.398], [1.695, 2.463, -10.181], [0.098, 3.692, -10.149], [-3.455, 8.425, -10.152], [-5.079, 6.039, -8.484], [-3.37, 4.873, -8.469], [0.017, 0.026, -8.441], [-1.654, 6.003, -8.446], [-0.006, 4.762, -8.378], [1.673, 5.942, -8.38], [-3.38, 3.609, -6.8], [1.696, 2.409, -6.768], [-3.366, 8.379, -6.766], [-1.674, 7.198, -6.764], [-1.7, 2.395, -6.74], [-0.007, 3.57, -6.732], [-3.38, 4.792, -5.089], [-1.685, 5.991, -5.077], [0.002, 0.007, -5.076], [-5.069, 5.986, -5.081], [-0.004, 4.784, -5.064], [-1.7, 1.197, -5.063], [-1.692, 7.18, -3.384], [-3.384, 3.59, -3.384], [-5.077, 7.18, -3.384], [-3.384, 8.376, -3.384], [-1.692, 2.393, -3.384], [0.0, 3.59, -3.384], [-3.384, 4.786, -1.692], [-1.692, 5.983, -1.692], [-6.769, 4.786, -1.692], [-5.077, 5.983, -1.692], [0.0, 4.786, -1.692], [-1.692, 1.197, -1.692], [-1.692, 7.18, 0.0], [-3.384, 3.59, 0.0], [1.692, 2.393, 0.0], [-3.384, 8.376, 0.0], [-1.692, 2.393, 0.0], [0.0, 3.59, 0.0], [-3.384, 4.786, 1.692], [-1.692, 5.983, 1.692], [0.0, 0.0, 1.692], [-5.077, 5.983, 1.692], [0.0, 4.786, 1.692], [1.692, 5.983, 1.692], [-1.692, 7.18, 3.384], [-3.384, 3.59, 3.384], [-5.077, 7.18, 3.384], [-3.384, 8.376, 3.384], [-1.692, 2.393, 3.384], [0.0, 3.59, 3.384], [-3.372, 4.789, 5.078], [-1.689, 5.998, 5.08], [-0.013, 0.011, 5.07], [-5.068, 5.967, 5.06], [-0.003, 4.791, 5.069], [-1.703, 1.194, 5.074], [1.692, 2.389, 6.716], [0.003, 3.549, 6.724], [-1.698, 7.259, 6.728], [-1.693, 2.388, 6.751], [-3.417, 8.401, 6.764], [-3.362, 3.605, 6.786], [-5.09, 5.934, 8.377], [-3.389, 4.838, 8.447], [-1.819, 6.146, 8.438], [3.38, 4.788, 8.468], [-1.551, 1.355, 8.568], [-0.013, 4.652, 8.92], [-1.013, 2.864, 10.526], [-3.602, 8.845, 10.522], [-3.203, 4.535, 10.58], [-1.474, 7.089, 10.661], [-5.321, 6.521, 10.733], [1.16, 3.689, 12.466], [-1.142, 5.11, 12.464], [-2.858, 2.638, 12.49], [-5.084, 4.353, 12.516], [-0.577, 1.135, 12.516], [-3.374, 6.736, 12.519], [-3.1, 4.748, 14.459], [-0.841, 3.142, 14.488], [-5.356, 6.335, 14.465], [-1.402, 7.142, 14.504], [0.856, 5.552, 14.497], [-3.667, 8.728, 14.533], [-2.822, 2.763, 16.475], [-0.55, 1.18, 16.466], [-5.06, 4.355, 16.482], [-1.13, 5.13, 16.451], [1.12, 3.561, 16.46], [-3.372, 6.752, 16.454], [0.846, 5.563, 18.429], [-3.656, 8.717, 18.453], [-1.426, 7.137, 18.468], [-0.882, 3.143, 18.426], [-5.336, 6.368, 18.411], [-3.072, 4.794, 18.418]]}}, {"contact_face": "(110)", "contact_strains_percent": [3.8, 3.8], "area_angstrom2": 48.6, "formula": "Al36As43B38", "electron_barrier_eV": 1.53, "hole_barrier_eV": 0.23, "interface_energy_J_per_m2": 0.9, "k_mesh": [4, 4, 1], "largest_force_eV_per_angstrom": 0.042, "relaxation_settled": true, "thickest_mixed_layer_angstrom": 2.3, "contact_atoms": 36, "contact_atoms_over_3.6_angstrom_from_the_semiconductors": 21, "structure_from_the_learned_potential": {"lattice_angstrom": [[3.384, 4.786, 0.0], [-6.769, 4.786, 0.0], [-3.389, 2.139, 36.995]], "species": ["Al", "Al", "Al", "Al", "Al", "Al", "Al", "Al", "Al", "Al", "Al", "Al", "As", "As", "B", "As", "B", "As", "B", "As", "B", "B", "As", "As", "B", "B", "As", "As", "B", "B", "As", "As", "B", "B", "As", "B", "As", "B", "As", "B", "As", "B", "As", "B", "As", "B", "As", "B", "As", "B", "As", "B", "As", "B", "As", "B", "As", "B", "As", "B", "As", "B", "As", "B", "As", "B", "As", "B", "As", "B", "As", "B", "As", "B", "As", "B", "As", "B", "B", "B", "As", "As", "As", "As", "As", "B", "B", "As", "B", "As", "As", "Al", "As", "Al", "Al", "Al", "Al", "As", "Al", "Al", "Al", "Al", "Al", "Al", "Al", "Al", "Al", "Al", "Al", "Al", "Al", "Al", "Al", "Al", "Al", "Al", "Al"], "cartesian_positions_angstrom": [[-2.984, 4.444, -16.532], [-1.35, 6.805, -16.604], [1.969, 4.462, -16.382], [0.263, 2.099, -16.396], [-5.575, 4.449, -15.431], [-3.941, 6.755, -15.297], [-2.294, 1.977, -15.095], [-0.55, 4.488, -15.122], [-3.438, 4.03, -13.866], [0.353, 2.343, -13.655], [-2.959, 8.044, -13.244], [0.018, 4.768, -12.419], [-1.434, 1.368, -12.053], [-1.873, 6.222, -11.96], [-3.407, 4.853, -11.875], [-5.11, 5.96, -11.775], [-3.369, 9.519, -11.751], [-3.37, 3.605, -10.214], [-1.657, 2.411, -10.208], [0.015, 3.613, -10.169], [-1.697, 7.209, -10.138], [1.675, 2.39, -10.09], [-3.406, 8.378, -10.072], [-1.692, 1.211, -8.495], [-3.372, 4.785, -8.482], [0.009, 4.797, -8.473], [-1.682, 5.988, -8.472], [-5.075, 5.97, -8.43], [-0.01, 0.01, -8.414], [-1.69, 2.4, -6.789], [-3.379, 3.594, -6.783], [0.006, 3.596, -6.778], [-1.688, 7.181, -6.774], [1.696, 2.39, -6.751], [-3.385, 8.377, -6.745], [-3.382, 4.786, -5.082], [-1.688, 5.986, -5.079], [0.0, 0.002, -5.064], [-5.076, 5.982, -5.067], [0.002, 4.785, -5.08], [-1.691, 1.202, -5.087], [-1.692, 7.18, -3.384], [-3.384, 3.59, -3.384], [-5.077, 7.18, -3.384], [-3.384, 8.376, -3.384], [-1.692, 2.393, -3.384], [0.0, 3.59, -3.384], [-3.384, 4.786, -1.692], [-1.692, 5.983, -1.692], [-6.769, 4.786, -1.692], [-5.077, 5.983, -1.692], [0.0, 4.786, -1.692], [-1.692, 1.197, -1.692], [-1.692, 7.18, 0.0], [-3.384, 3.59, 0.0], [1.692, 2.393, 0.0], [-3.384, 8.376, 0.0], [-1.692, 2.393, 0.0], [0.0, 3.59, 0.0], [-3.384, 4.786, 1.692], [-1.692, 5.983, 1.692], [0.0, 0.0, 1.692], [-5.077, 5.983, 1.692], [0.0, 4.786, 1.692], [1.692, 5.983, 1.692], [-1.692, 7.18, 3.384], [-3.384, 3.59, 3.384], [-5.077, 7.18, 3.384], [-3.384, 8.376, 3.384], [-1.692, 2.393, 3.384], [0.0, 3.59, 3.384], [-3.387, 4.786, 5.079], [-1.694, 5.982, 5.064], [-0.003, -0.002, 5.081], [-5.08, 5.983, 5.066], [0.002, 4.787, 5.093], [-1.69, 1.202, 5.08], [-1.698, 7.186, 6.735], [1.69, 2.391, 6.745], [-1.693, 2.408, 6.762], [-3.391, 3.574, 6.766], [-3.394, 8.364, 6.771], [0.007, 3.581, 6.8], [-1.704, 5.964, 8.378], [-5.089, 5.984, 8.411], [-3.397, 4.796, 8.423], [-0.02, 0.022, 8.428], [-1.692, 1.229, 8.444], [0.009, 4.824, 8.469], [-3.424, 8.791, 10.344], [-3.33, 3.982, 10.334], [-1.682, 7.169, 10.461], [0.016, 4.103, 10.467], [1.63, 2.319, 10.581], [-1.619, 2.308, 10.692], [0.084, 0.82, 12.252], [-4.024, 5.324, 12.292], [-1.842, 6.347, 12.748], [-0.167, 4.432, 13.09], [-1.886, 2.149, 13.439], [-2.178, 8.638, 13.819], [2.071, 4.337, 14.694], [0.497, 1.958, 14.861], [-3.051, 4.181, 14.973], [-1.294, 6.493, 15.259], [-3.866, 6.602, 16.25], [-0.458, 4.159, 16.236], [-5.56, 4.204, 16.414], [-2.081, 1.78, 16.18], [-3.026, 4.171, 17.743], [0.378, 1.805, 17.679], [-1.351, 6.607, 17.908], [2.054, 4.184, 17.607], [-2.139, 1.774, 18.926], [-5.596, 4.212, 19.141], [-0.495, 4.17, 19.008], [-3.902, 6.548, 19.054]]}, "structure_relaxed_in_r2scan": {"lattice_angstrom": [[3.384, 4.786, 0.0], [-6.769, 4.786, 0.0], [-3.32, 2.089, 37.062]], "species": ["Al", "Al", "Al", "Al", "Al", "Al", "Al", "Al", "Al", "Al", "Al", "Al", "As", "As", "B", "As", "B", "As", "B", "As", "B", "B", "As", "As", "B", "B", "As", "As", "B", "B", "As", "As", "B", "B", "As", "B", "As", "B", "As", "B", "As", "B", "As", "B", "As", "B", "As", "B", "As", "B", "As", "B", "As", "B", "As", "B", "As", "B", "As", "B", "As", "B", "As", "B", "As", "B", "As", "B", "As", "B", "As", "B", "As", "B", "As", "B", "As", "B", "B", "B", "As", "As", "As", "As", "As", "B", "B", "As", "B", "As", "As", "Al", "As", "Al", "Al", "Al", "Al", "As", "Al", "Al", "Al", "Al", "Al", "Al", "Al", "Al", "Al", "Al", "Al", "Al", "Al", "Al", "Al", "Al", "Al", "Al", "Al"], "cartesian_positions_angstrom": [[-2.977, 4.425, -16.523], [-1.29, 6.819, -16.578], [1.981, 4.431, -16.409], [0.28, 2.083, -16.375], [-5.571, 4.463, -15.398], [-3.928, 6.751, -15.268], [-2.202, 1.968, -15.104], [-0.521, 4.434, -15.108], [-3.453, 3.992, -13.837], [0.329, 2.241, -13.63], [-2.914, 8.041, -13.23], [-0.011, 4.727, -12.407], [-1.481, 1.336, -12.01], [-1.863, 6.203, -11.938], [-3.414, 4.846, -11.87], [-5.115, 5.946, -11.743], [-3.371, 9.517, -11.752], [-3.376, 3.606, -10.194], [-1.677, 2.41, -10.188], [0.008, 3.592, -10.148], [-1.697, 7.215, -10.125], [1.677, 2.389, -10.079], [-3.409, 8.376, -10.06], [-1.697, 1.208, -8.48], [-3.376, 4.786, -8.472], [0.0, 4.801, -8.465], [-1.688, 5.99, -8.466], [-5.079, 5.97, -8.422], [-0.014, 0.012, -8.41], [-1.696, 2.399, -6.78], [-3.382, 3.594, -6.775], [0.0, 3.594, -6.773], [-1.693, 7.183, -6.769], [1.69, 2.391, -6.747], [-3.39, 8.377, -6.742], [-3.386, 4.787, -5.078], [-1.691, 5.986, -5.078], [-0.004, 0.001, -5.064], [-5.079, 5.982, -5.065], [-0.001, 4.786, -5.078], [-1.694, 1.2, -5.081], [-1.692, 7.18, -3.384], [-3.384, 3.59, -3.384], [-5.077, 7.18, -3.384], [-3.384, 8.376, -3.384], [-1.692, 2.393, -3.384], [0.0, 3.59, -3.384], [-3.384, 4.786, -1.692], [-1.692, 5.983, -1.692], [-6.769, 4.786, -1.692], [-5.077, 5.983, -1.692], [0.0, 4.786, -1.692], [-1.692, 1.197, -1.692], [-1.692, 7.18, 0.0], [-3.384, 3.59, 0.0], [1.692, 2.393, 0.0], [-3.384, 8.376, 0.0], [-1.692, 2.393, 0.0], [0.0, 3.59, 0.0], [-3.384, 4.786, 1.692], [-1.692, 5.983, 1.692], [0.0, 0.0, 1.692], [-5.077, 5.983, 1.692], [0.0, 4.786, 1.692], [1.692, 5.983, 1.692], [-1.692, 7.18, 3.384], [-3.384, 3.59, 3.384], [-5.077, 7.18, 3.384], [-3.384, 8.376, 3.384], [-1.692, 2.393, 3.384], [0.0, 3.59, 3.384], [-3.39, 4.791, 5.076], [-1.694, 5.985, 5.06], [-0.009, 0.0, 5.073], [-5.084, 5.981, 5.062], [-0.001, 4.79, 5.084], [-1.694, 1.204, 5.071], [-1.702, 7.197, 6.722], [1.68, 2.39, 6.733], [-1.694, 2.417, 6.744], [-3.392, 3.588, 6.766], [-3.402, 8.361, 6.753], [0.005, 3.59, 6.781], [-1.695, 5.979, 8.367], [-5.108, 5.982, 8.403], [-3.398, 4.808, 8.432], [-0.029, 0.005, 8.405], [-1.689, 1.241, 8.426], [0.008, 4.821, 8.446], [-3.44, 8.722, 10.298], [-3.32, 4.019, 10.364], [-1.626, 7.123, 10.495], [0.021, 4.274, 10.501], [1.503, 2.32, 10.586], [-1.571, 2.322, 10.697], [-0.022, 0.721, 12.242], [-4.075, 5.415, 12.317], [-1.881, 6.392, 12.799], [-0.355, 4.349, 13.462], [-1.928, 2.025, 13.534], [-2.141, 8.673, 13.855], [2.091, 4.314, 14.698], [0.498, 1.879, 14.882], [-2.983, 4.18, 15.071], [-1.236, 6.47, 15.265], [-3.832, 6.582, 16.291], [-0.406, 4.126, 16.29], [-5.538, 4.196, 16.432], [-2.046, 1.76, 16.277], [-2.996, 4.143, 17.851], [0.451, 1.774, 17.747], [-1.285, 6.546, 17.909], [2.121, 4.156, 17.64], [-2.069, 1.735, 19.014], [-5.477, 4.176, 19.214], [-0.431, 4.135, 19.087], [-3.822, 6.528, 19.134]]}}, {"contact_face": "(100)", "contact_strains_percent": [6.2, -4.3], "area_angstrom2": 64.8, "formula": "Al56As52B48", "electron_barrier_eV": 1.56, "hole_barrier_eV": 0.2, "interface_energy_J_per_m2": 0.91, "k_mesh": [6, 2, 1], "largest_force_eV_per_angstrom": 0.051, "relaxation_settled": true, "thickest_mixed_layer_angstrom": 0.0, "contact_atoms": 56, "contact_atoms_over_3.6_angstrom_from_the_semiconductors": 40, "structure_from_the_learned_potential": {"lattice_angstrom": [[3.384, 4.786, 0.0], [-10.154, 4.786, 0.0], [-2.974, 0.595, 36.37]], "species": ["Al", "Al", "Al", "Al", "Al", "Al", "Al", "Al", "Al", "Al", "Al", "Al", "Al", "Al", "Al", "Al", "As", "As", "B", "As", "B", "As", "As", "As", "B", "B", "As", "B", "As", "B", "As", "As", "B", "B", "B", "B", "As", "As", "B", "As", "B", "As", "B", "As", "B", "As", "B", "As", "B", "As", "B", "As", "B", "As", "B", "As", "B", "As", "B", "As", "B", "As", "B", "As", "B", "As", "B", "As", "B", "As", "B", "As", "B", "As", "B", "As", "B", "As", "B", "As", "B", "As", "B", "As", "B", "As", "B", "As", "B", "As", "B", "As", "B", "As", "B", "As", "B", "As", "B", "As", "B", "As", "B", "As", "B", "As", "B", "B", "As", "As", "As", "B", "As", "B", "As", "As", "Al", "Al", "Al", "Al", "Al", "Al", "Al", "Al", "Al", "Al", "Al", "Al", "Al", "Al", "Al", "Al", "Al", "Al", "Al", "Al", "Al", "Al", "Al", "Al", "Al", "Al", "Al", "Al", "Al", "Al", "Al", "Al", "Al", "Al", "Al", "Al", "Al", "Al", "Al", "Al"], "cartesian_positions_angstrom": [[-5.896, 8.028, -16.084], [-3.423, 1.964, -15.908], [0.442, 2.564, -15.884], [-1.732, 4.444, -15.893], [-3.91, 6.144, -15.879], [-5.555, 3.906, -15.854], [2.15, 5.035, -15.872], [-7.613, 5.612, -15.859], [-1.522, 2.297, -14.076], [-1.997, 6.712, -14.1], [-7.619, 7.681, -14.05], [0.197, 4.475, -13.968], [-3.61, 4.103, -13.93], [-4.586, 7.831, -13.82], [-6.656, 9.43, -12.328], [-6.825, 4.724, -12.256], [-8.492, 6.457, -12.089], [-4.915, 6.138, -11.941], [-3.38, 4.793, -11.858], [-1.798, 1.307, -11.848], [-0.024, 4.858, -11.845], [-1.714, 5.965, -11.787], [-3.407, 3.606, -10.17], [0.008, 3.644, -10.175], [1.705, 2.462, -10.175], [-1.685, 2.454, -10.142], [-6.713, 8.36, -10.126], [-5.092, 2.402, -10.112], [-6.789, 3.561, -10.102], [-5.068, 7.133, -10.097], [-8.457, 5.996, -8.5], [-1.68, 1.213, -8.472], [0.018, 0.013, -8.466], [0.003, 4.812, -8.463], [-3.384, 4.781, -8.454], [-6.774, 4.781, -8.443], [-5.076, 5.949, -8.44], [-1.691, 5.983, -8.441], [1.697, 2.4, -6.792], [0.007, 3.6, -6.78], [-1.682, 2.394, -6.77], [-6.764, 8.387, -6.773], [-5.08, 7.174, -6.765], [-3.378, 3.585, -6.768], [-5.078, 2.397, -6.758], [-6.776, 3.59, -6.755], [-6.771, 4.786, -5.071], [-5.077, 5.982, -5.073], [-3.383, 4.784, -5.077], [-1.691, 5.984, -5.073], [0.003, 0.0, -5.077], [-8.459, 5.99, -5.087], [0.003, 4.787, -5.079], [-1.688, 1.199, -5.077], [-5.077, 7.18, -3.384], [-6.769, 3.59, -3.384], [-1.692, 7.18, -3.384], [-3.384, 3.59, -3.384], [-8.461, 7.18, -3.384], [-6.769, 8.376, -3.384], [-1.692, 2.393, -3.384], [0.0, 3.59, -3.384], [-6.769, 4.786, -1.692], [-5.077, 5.983, -1.692], [-3.384, 4.786, -1.692], [-1.692, 5.983, -1.692], [-10.154, 4.786, -1.692], [-8.461, 5.983, -1.692], [0.0, 4.786, -1.692], [-1.692, 1.197, -1.692], [-5.077, 7.18, 0.0], [-6.769, 3.59, 0.0], [-5.077, 2.393, 0.0], [-3.384, 3.59, 0.0], [1.692, 2.393, 0.0], [-6.769, 8.376, 0.0], [-1.692, 2.393, 0.0], [0.0, 3.59, 0.0], [-6.769, 4.786, 1.692], [-5.077, 5.983, 1.692], [-3.384, 4.786, 1.692], [-1.692, 5.983, 1.692], [0.0, 0.0, 1.692], [-8.461, 5.983, 1.692], [0.0, 4.786, 1.692], [-1.692, 1.197, 1.692], [-5.077, 7.18, 3.384], [-6.769, 3.59, 3.384], [-5.077, 2.393, 3.384], [-3.384, 3.59, 3.384], [-8.461, 7.18, 3.384], [-6.769, 8.376, 3.384], [-1.692, 2.393, 3.384], [0.0, 3.59, 3.384], [-6.772, 4.803, 5.072], [-5.073, 5.994, 5.084], [-3.375, 4.792, 5.078], [-1.693, 5.992, 5.104], [-0.006, -0.007, 5.072], [-8.465, 5.976, 5.06], [-0.008, 4.78, 5.066], [-1.696, 1.163, 5.058], [-1.694, 2.344, 6.716], [-0.03, 3.556, 6.721], [1.67, 2.398, 6.727], [-3.339, 3.567, 6.738], [-5.08, 7.232, 6.756], [-5.075, 2.456, 6.784], [-6.77, 3.637, 6.784], [-6.8, 8.388, 6.785], [-8.492, 5.962, 8.401], [-6.804, 4.854, 8.451], [-5.193, 6.088, 8.462], [-0.004, 0.005, 8.47], [-1.542, 1.347, 8.559], [-1.736, 6.445, 8.696], [-0.064, 4.719, 8.874], [-3.286, 4.636, 8.939], [-1.216, 3.043, 10.434], [-6.994, 8.891, 10.541], [-6.573, 4.466, 10.572], [-4.25, 2.883, 10.658], [-4.908, 7.089, 10.683], [-8.768, 6.717, 10.71], [-0.886, 5.595, 12.467], [-4.622, 5.037, 12.473], [1.202, 3.92, 12.448], [-0.525, 1.366, 12.491], [-8.496, 4.454, 12.504], [-2.956, 7.353, 12.506], [-6.8, 6.76, 12.514], [-2.547, 3.225, 12.691], [-2.385, 1.122, 14.512], [-4.522, 2.873, 14.557], [-6.535, 4.714, 14.452], [-8.731, 6.488, 14.439], [-0.613, 3.526, 14.545], [-2.775, 5.308, 14.532], [-4.868, 7.121, 14.493], [-7.058, 8.853, 14.473], [-2.586, 3.212, 16.474], [-4.7, 5.007, 16.523], [-6.798, 6.804, 16.462], [1.251, 3.818, 16.519], [-0.885, 5.603, 16.524], [-3.021, 7.382, 16.551], [-8.469, 4.426, 16.412], [-0.449, 1.418, 16.451], [-2.758, 5.296, 18.53], [-4.956, 7.055, 18.531], [-6.935, 8.912, 18.415], [-2.326, 1.134, 18.469], [-4.453, 2.926, 18.503], [-6.647, 4.653, 18.486], [-8.712, 6.512, 18.446], [-0.696, 3.479, 18.445]]}, "structure_relaxed_in_r2scan": {"lattice_angstrom": [[3.384, 4.786, 0.0], [-10.154, 4.786, 0.0], [-2.954, 0.604, 36.433]], "species": ["Al", "Al", "Al", "Al", "Al", "Al", "Al", "Al", "Al", "Al", "Al", "Al", "Al", "Al", "Al", "Al", "As", "As", "B", "As", "B", "As", "As", "As", "B", "B", "As", "B", "As", "B", "As", "As", "B", "B", "B", "B", "As", "As", "B", "As", "B", "As", "B", "As", "B", "As", "B", "As", "B", "As", "B", "As", "B", "As", "B", "As", "B", "As", "B", "As", "B", "As", "B", "As", "B", "As", "B", "As", "B", "As", "B", "As", "B", "As", "B", "As", "B", "As", "B", "As", "B", "As", "B", "As", "B", "As", "B", "As", "B", "As", "B", "As", "B", "As", "B", "As", "B", "As", "B", "As", "B", "As", "B", "As", "B", "As", "B", "B", "As", "As", "As", "B", "As", "B", "As", "As", "Al", "Al", "Al", "Al", "Al", "Al", "Al", "Al", "Al", "Al", "Al", "Al", "Al", "Al", "Al", "Al", "Al", "Al", "Al", "Al", "Al", "Al", "Al", "Al", "Al", "Al", "Al", "Al", "Al", "Al", "Al", "Al", "Al", "Al", "Al", "Al", "Al", "Al", "Al", "Al"], "cartesian_positions_angstrom": [[-5.914, 7.995, -16.086], [-3.436, 1.952, -15.884], [0.417, 2.569, -15.883], [-1.748, 4.419, -15.878], [-3.894, 6.16, -15.858], [-5.533, 3.881, -15.878], [2.136, 5.001, -15.832], [-7.64, 5.586, -15.882], [-1.522, 2.283, -14.065], [-1.997, 6.75, -14.044], [-7.643, 7.654, -14.045], [0.165, 4.477, -13.942], [-3.583, 4.114, -13.89], [-4.685, 7.777, -13.782], [-6.664, 9.434, -12.318], [-6.823, 4.7, -12.288], [-8.475, 6.444, -12.078], [-4.928, 6.106, -11.9], [-3.364, 4.802, -11.844], [-1.798, 1.293, -11.85], [-0.034, 4.855, -11.84], [-1.71, 5.965, -11.749], [-3.401, 3.607, -10.159], [0.009, 3.64, -10.167], [1.712, 2.466, -10.156], [-1.679, 2.453, -10.138], [-6.714, 8.357, -10.103], [-5.081, 2.41, -10.098], [-6.782, 3.559, -10.099], [-5.06, 7.14, -10.083], [-8.453, 5.996, -8.489], [-1.678, 1.213, -8.472], [0.018, 0.021, -8.455], [0.007, 4.811, -8.46], [-3.377, 4.78, -8.45], [-6.774, 4.786, -8.441], [-5.072, 5.95, -8.431], [-1.687, 5.984, -8.437], [1.699, 2.402, -6.786], [0.01, 3.599, -6.777], [-1.681, 2.396, -6.77], [-6.762, 8.386, -6.768], [-5.079, 7.174, -6.761], [-3.377, 3.585, -6.765], [-5.078, 2.398, -6.755], [-6.776, 3.59, -6.755], [-6.771, 4.786, -5.07], [-5.077, 5.982, -5.071], [-3.383, 4.785, -5.075], [-1.69, 5.984, -5.072], [0.003, 0.0, -5.074], [-8.458, 5.988, -5.083], [0.004, 4.786, -5.079], [-1.686, 1.199, -5.078], [-5.077, 7.18, -3.384], [-6.769, 3.59, -3.384], [-1.692, 7.18, -3.384], [-3.384, 3.59, -3.384], [-8.461, 7.18, -3.384], [-6.769, 8.376, -3.384], [-1.692, 2.393, -3.384], [0.0, 3.59, -3.384], [-6.769, 4.786, -1.692], [-5.077, 5.983, -1.692], [-3.384, 4.786, -1.692], [-1.692, 5.983, -1.692], [-10.154, 4.786, -1.692], [-8.461, 5.983, -1.692], [0.0, 4.786, -1.692], [-1.692, 1.197, -1.692], [-5.077, 7.18, 0.0], [-6.769, 3.59, 0.0], [-5.077, 2.393, 0.0], [-3.384, 3.59, 0.0], [1.692, 2.393, 0.0], [-6.769, 8.376, 0.0], [-1.692, 2.393, 0.0], [0.0, 3.59, 0.0], [-6.769, 4.786, 1.692], [-5.077, 5.983, 1.692], [-3.384, 4.786, 1.692], [-1.692, 5.983, 1.692], [0.0, 0.0, 1.692], [-8.461, 5.983, 1.692], [0.0, 4.786, 1.692], [-1.692, 1.197, 1.692], [-5.077, 7.18, 3.384], [-6.769, 3.59, 3.384], [-5.077, 2.393, 3.384], [-3.384, 3.59, 3.384], [-8.461, 7.18, 3.384], [-6.769, 8.376, 3.384], [-1.692, 2.393, 3.384], [0.0, 3.59, 3.384], [-6.768, 4.803, 5.069], [-5.072, 5.995, 5.08], [-3.376, 4.799, 5.07], [-1.693, 5.992, 5.099], [-0.002, 0.001, 5.064], [-8.46, 5.982, 5.06], [-0.006, 4.79, 5.064], [-1.691, 1.172, 5.056], [-1.68, 2.363, 6.709], [-0.018, 3.57, 6.724], [1.682, 2.415, 6.721], [-3.343, 3.569, 6.727], [-5.077, 7.241, 6.738], [-5.069, 2.456, 6.77], [-6.769, 3.634, 6.772], [-6.794, 8.396, 6.764], [-8.48, 5.959, 8.371], [-6.806, 4.844, 8.437], [-5.197, 6.088, 8.446], [0.01, 0.011, 8.45], [-1.543, 1.333, 8.529], [-1.732, 6.448, 8.703], [-0.057, 4.726, 8.917], [-3.315, 4.654, 8.936], [-1.211, 2.997, 10.426], [-6.978, 8.912, 10.497], [-6.61, 4.488, 10.541], [-4.22, 2.87, 10.652], [-4.932, 7.07, 10.665], [-8.761, 6.654, 10.689], [-0.894, 5.558, 12.449], [-4.621, 4.995, 12.429], [1.204, 3.853, 12.416], [-0.532, 1.329, 12.456], [-8.512, 4.396, 12.483], [-2.968, 7.335, 12.494], [-6.811, 6.739, 12.506], [-2.549, 3.195, 12.681], [-2.364, 1.109, 14.51], [-4.528, 2.875, 14.568], [-6.548, 4.738, 14.472], [-8.752, 6.476, 14.435], [-0.625, 3.523, 14.536], [-2.804, 5.295, 14.523], [-4.868, 7.114, 14.496], [-7.058, 8.833, 14.462], [-2.598, 3.203, 16.508], [-4.687, 4.999, 16.538], [-6.802, 6.802, 16.482], [1.244, 3.806, 16.526], [-0.899, 5.581, 16.532], [-3.023, 7.361, 16.566], [-8.478, 4.422, 16.447], [-0.445, 1.434, 16.489], [-2.746, 5.317, 18.583], [-4.944, 7.037, 18.555], [-6.949, 8.899, 18.462], [-2.351, 1.133, 18.511], [-4.45, 2.924, 18.563], [-6.626, 4.65, 18.521], [-8.676, 6.511, 18.503], [-0.699, 3.49, 18.489]]}}, {"contact_face": "(110)", "contact_strains_percent": [-2.1, -2.1], "area_angstrom2": 64.8, "formula": "Al53As50B46", "electron_barrier_eV": 1.64, "hole_barrier_eV": 0.12, "interface_energy_J_per_m2": 1.02, "k_mesh": [4, 4, 1], "largest_force_eV_per_angstrom": 0.058, "relaxation_settled": true, "thickest_mixed_layer_angstrom": 1.3, "contact_atoms": 53, "contact_atoms_over_3.6_angstrom_from_the_semiconductors": 37, "structure_from_the_learned_potential": {"lattice_angstrom": [[6.769, 4.786, 0.0], [-6.769, 4.786, 0.0], [-4.224, -0.885, 34.906]], "species": ["Al", "Al", "Al", "Al", "Al", "Al", "Al", "Al", "Al", "Al", "Al", "Al", "Al", "Al", "As", "Al", "Al", "Al", "As", "As", "B", "B", "As", "As", "B", "B", "As", "As", "B", "B", "As", "B", "As", "B", "As", "B", "As", "As", "As", "B", "B", "B", "As", "B", "As", "B", "As", "B", "As", "B", "As", "B", "As", "B", "As", "B", "As", "B", "As", "B", "As", "B", "As", "B", "As", "B", "As", "B", "As", "B", "As", "B", "As", "B", "As", "B", "As", "B", "As", "B", "As", "B", "As", "B", "As", "B", "As", "B", "As", "B", "As", "B", "As", "B", "As", "B", "As", "As", "B", "B", "As", "B", "B", "As", "As", "B", "As", "B", "As", "As", "B", "As", "Al", "Al", "As", "Al", "Al", "Al", "Al", "Al", "Al", "Al", "Al", "Al", "Al", "Al", "Al", "Al", "Al", "Al", "Al", "Al", "Al", "Al", "Al", "Al", "Al", "Al", "Al", "Al", "Al", "Al", "Al", "Al", "Al", "Al", "Al", "Al", "Al"], "cartesian_positions_angstrom": [[-1.27, 2.363, -15.401], [1.018, 5.591, -15.351], [0.983, 0.795, -15.314], [-3.56, 3.964, -15.33], [3.225, 4.024, -15.306], [-1.265, 7.183, -15.25], [-1.287, 4.704, -14.005], [5.468, 4.806, -13.948], [-3.564, 6.506, -13.911], [0.942, 3.149, -13.853], [3.282, 6.435, -13.874], [0.975, 7.942, -13.816], [-3.555, 4.276, -12.522], [0.64, 0.481, -12.177], [1.514, 6.209, -11.989], [4.591, 5.685, -11.612], [-0.984, 5.712, -11.61], [1.664, 2.415, -10.743], [3.654, 3.743, -10.354], [-0.268, 3.758, -10.252], [-1.57, 7.201, -10.162], [1.686, 7.213, -10.142], [0.052, 8.459, -10.144], [-3.398, 3.578, -10.119], [-1.759, 2.37, -10.095], [3.411, 4.765, -8.496], [1.689, 5.949, -8.496], [1.698, 1.222, -8.494], [-0.035, 4.786, -8.452], [-3.383, 4.826, -8.453], [-1.683, 6.034, -8.447], [0.021, 0.023, -8.422], [-1.684, 1.204, -8.417], [1.699, 7.167, -6.791], [3.384, 3.592, -6.785], [1.695, 2.399, -6.783], [-3.378, 3.596, -6.774], [-0.001, 3.592, -6.77], [0.008, 8.377, -6.762], [-1.693, 7.198, -6.748], [-1.69, 2.402, -6.74], [-3.388, 4.788, -5.076], [1.696, 5.987, -5.083], [0.007, -0.001, -5.072], [-1.692, 5.985, -5.075], [0.003, 4.788, -5.077], [-1.69, 1.195, -5.068], [3.383, 4.786, -5.084], [-5.075, 5.99, -5.082], [-1.692, 7.18, -3.384], [-3.384, 3.59, -3.384], [1.692, 2.393, -3.384], [0.0, 8.376, -3.384], [1.692, 7.18, -3.384], [0.0, 3.59, -3.384], [-1.692, 2.393, -3.384], [3.384, 3.59, -3.384], [-6.769, 4.786, -1.692], [-1.692, 5.983, -1.692], [3.384, 4.786, -1.692], [-5.077, 5.983, -1.692], [-3.384, 4.786, -1.692], [1.692, 5.983, -1.692], [0.0, 4.786, -1.692], [-1.692, 1.197, -1.692], [1.692, 2.393, 0.0], [0.0, 8.376, 0.0], [-1.692, 2.393, 0.0], [3.384, 3.59, 0.0], [-1.692, 7.18, 0.0], [-3.384, 3.59, 0.0], [1.692, 7.18, 0.0], [0.0, 3.59, 0.0], [3.384, 4.786, 1.692], [-5.077, 5.983, 1.692], [0.0, 4.786, 1.692], [-1.692, 1.197, 1.692], [-6.769, 4.786, 1.692], [-1.692, 5.983, 1.692], [-3.384, 4.786, 1.692], [1.692, 5.983, 1.692], [-1.692, 2.393, 3.384], [3.384, 3.59, 3.384], [1.692, 7.18, 3.384], [0.0, 3.59, 3.384], [1.692, 2.393, 3.384], [0.0, 8.376, 3.384], [-1.692, 7.18, 3.384], [-3.384, 3.59, 3.384], [-0.002, 4.779, 5.085], [-1.7, 1.2, 5.074], [-3.387, 4.794, 5.086], [1.704, 5.981, 5.074], [3.385, 4.789, 5.052], [-5.085, 5.977, 5.08], [-0.004, 0.001, 5.081], [-1.695, 5.98, 5.071], [3.371, 3.587, 6.726], [-1.686, 7.188, 6.737], [1.708, 7.209, 6.74], [0.015, 8.36, 6.76], [1.686, 2.384, 6.762], [-1.734, 2.394, 6.769], [-0.02, 3.562, 6.777], [-3.381, 3.638, 6.821], [-0.004, 4.862, 8.375], [1.678, 6.008, 8.41], [3.274, 4.737, 8.423], [4.858, 5.997, 8.453], [-1.651, 6.082, 8.49], [-3.301, 4.865, 8.514], [1.885, 1.377, 8.602], [0.007, 9.435, 8.994], [2.748, 3.291, 9.954], [0.145, 3.932, 10.229], [-1.7, 2.402, 10.506], [-1.128, 7.682, 10.597], [-3.459, 4.457, 10.714], [1.358, 6.598, 10.848], [-0.931, 5.402, 12.113], [-3.202, 7.009, 12.231], [-5.555, 4.031, 12.324], [-1.037, 0.663, 12.377], [1.432, 3.892, 12.433], [-3.324, 2.268, 12.484], [-1.017, 7.823, 13.7], [-3.199, 4.706, 13.701], [1.202, 6.248, 13.739], [-0.926, 3.147, 13.781], [1.285, 1.529, 13.77], [3.555, 4.666, 13.846], [-3.233, 7.07, 15.229], [-5.48, 3.888, 15.178], [1.285, 3.901, 15.292], [-0.962, 0.708, 15.213], [-0.996, 5.496, 15.254], [-3.238, 2.299, 15.236], [1.269, 1.483, 16.675], [-0.971, 7.913, 16.667], [-0.994, 3.08, 16.676], [3.554, 4.71, 16.694], [-3.258, 4.677, 16.66], [1.285, 6.311, 16.657], [-0.962, 0.724, 18.13], [-3.254, 7.086, 18.103], [-3.24, 2.297, 18.126], [1.263, 3.871, 18.1], [-5.501, 3.912, 18.098], [-0.984, 5.504, 18.078]]}, "structure_relaxed_in_r2scan": {"lattice_angstrom": [[6.769, 4.786, 0.0], [-6.769, 4.786, 0.0], [-4.186, -0.85, 34.876]], "species": ["Al", "Al", "Al", "Al", "Al", "Al", "Al", "Al", "Al", "Al", "Al", "Al", "Al", "Al", "As", "Al", "Al", "Al", "As", "As", "B", "B", "As", "As", "B", "B", "As", "As", "B", "B", "As", "B", "As", "B", "As", "B", "As", "As", "As", "B", "B", "B", "As", "B", "As", "B", "As", "B", "As", "B", "As", "B", "As", "B", "As", "B", "As", "B", "As", "B", "As", "B", "As", "B", "As", "B", "As", "B", "As", "B", "As", "B", "As", "B", "As", "B", "As", "B", "As", "B", "As", "B", "As", "B", "As", "B", "As", "B", "As", "B", "As", "B", "As", "B", "As", "B", "As", "As", "B", "B", "As", "B", "B", "As", "As", "B", "As", "B", "As", "As", "B", "As", "Al", "Al", "As", "Al", "Al", "Al", "Al", "Al", "Al", "Al", "Al", "Al", "Al", "Al", "Al", "Al", "Al", "Al", "Al", "Al", "Al", "Al", "Al", "Al", "Al", "Al", "Al", "Al", "Al", "Al", "Al", "Al", "Al", "Al", "Al", "Al", "Al"], "cartesian_positions_angstrom": [[-1.295, 2.358, -15.394], [0.978, 5.551, -15.397], [0.959, 0.789, -15.326], [-3.573, 3.966, -15.311], [3.178, 3.992, -15.362], [-1.281, 7.18, -15.287], [-1.3, 4.712, -13.991], [5.456, 4.779, -13.922], [-3.556, 6.514, -13.891], [0.907, 3.112, -13.846], [3.236, 6.382, -13.885], [0.956, 7.934, -13.772], [-3.603, 4.322, -12.455], [0.581, 0.451, -12.113], [1.557, 6.198, -11.951], [4.584, 5.671, -11.584], [-0.989, 5.706, -11.598], [1.673, 2.392, -10.719], [3.641, 3.728, -10.335], [-0.248, 3.74, -10.253], [-1.564, 7.204, -10.169], [1.706, 7.218, -10.119], [0.07, 8.435, -10.105], [-3.39, 3.574, -10.085], [-1.756, 2.371, -10.109], [3.416, 4.768, -8.485], [1.698, 5.942, -8.484], [1.701, 1.214, -8.475], [-0.03, 4.794, -8.454], [-3.372, 4.833, -8.442], [-1.679, 6.034, -8.443], [0.02, 0.029, -8.409], [-1.681, 1.204, -8.415], [1.702, 7.173, -6.785], [3.388, 3.594, -6.78], [1.699, 2.412, -6.777], [-3.376, 3.595, -6.768], [0.002, 3.594, -6.772], [0.01, 8.376, -6.754], [-1.69, 7.202, -6.746], [-1.687, 2.405, -6.741], [-3.386, 4.791, -5.075], [1.697, 5.984, -5.081], [0.009, 0.003, -5.068], [-1.69, 5.983, -5.073], [0.004, 4.791, -5.077], [-1.689, 1.194, -5.068], [3.386, 4.79, -5.081], [-5.074, 5.988, -5.082], [-1.692, 7.18, -3.384], [-3.384, 3.59, -3.384], [1.692, 2.393, -3.384], [0.0, 8.376, -3.384], [1.692, 7.18, -3.384], [0.0, 3.59, -3.384], [-1.692, 2.393, -3.384], [3.384, 3.59, -3.384], [-6.769, 4.786, -1.692], [-1.692, 5.983, -1.692], [3.384, 4.786, -1.692], [-5.077, 5.983, -1.692], [-3.384, 4.786, -1.692], [1.692, 5.983, -1.692], [0.0, 4.786, -1.692], [-1.692, 1.197, -1.692], [1.692, 2.393, 0.0], [0.0, 8.376, 0.0], [-1.692, 2.393, 0.0], [3.384, 3.59, 0.0], [-1.692, 7.18, 0.0], [-3.384, 3.59, 0.0], [1.692, 7.18, 0.0], [0.0, 3.59, 0.0], [3.384, 4.786, 1.692], [-5.077, 5.983, 1.692], [0.0, 4.786, 1.692], [-1.692, 1.197, 1.692], [-6.769, 4.786, 1.692], [-1.692, 5.983, 1.692], [-3.384, 4.786, 1.692], [1.692, 5.983, 1.692], [-1.692, 2.393, 3.384], [3.384, 3.59, 3.384], [1.692, 7.18, 3.384], [0.0, 3.59, 3.384], [1.692, 2.393, 3.384], [0.0, 8.376, 3.384], [-1.692, 7.18, 3.384], [-3.384, 3.59, 3.384], [-0.002, 4.781, 5.084], [-1.699, 1.199, 5.072], [-3.387, 4.792, 5.089], [1.704, 5.977, 5.071], [3.387, 4.792, 5.051], [-5.083, 5.974, 5.076], [-0.002, 0.008, 5.075], [-1.696, 5.974, 5.069], [3.368, 3.584, 6.718], [-1.69, 7.191, 6.727], [1.71, 7.204, 6.738], [0.015, 8.352, 6.745], [1.693, 2.38, 6.75], [-1.727, 2.398, 6.761], [-0.011, 3.558, 6.777], [-3.38, 3.629, 6.823], [0.001, 4.848, 8.392], [1.675, 5.994, 8.403], [3.266, 4.724, 8.428], [4.877, 5.956, 8.429], [-1.647, 6.054, 8.455], [-3.3, 4.856, 8.534], [1.864, 1.361, 8.584], [0.02, 9.407, 8.978], [2.736, 3.275, 9.931], [0.107, 3.867, 10.229], [-1.73, 2.34, 10.466], [-1.219, 7.629, 10.498], [-3.419, 4.435, 10.707], [1.341, 6.689, 10.799], [-0.888, 5.469, 12.121], [-3.218, 7.052, 12.249], [-5.554, 4.054, 12.353], [-1.042, 0.658, 12.403], [1.433, 3.959, 12.399], [-3.3, 2.266, 12.471], [-1.02, 7.839, 13.762], [-3.186, 4.732, 13.714], [1.236, 6.278, 13.777], [-0.938, 3.138, 13.837], [1.286, 1.562, 13.82], [3.554, 4.678, 13.9], [-3.229, 7.073, 15.252], [-5.47, 3.912, 15.192], [1.28, 3.91, 15.282], [-0.951, 0.715, 15.252], [-0.99, 5.504, 15.222], [-3.25, 2.311, 15.257], [1.283, 1.522, 16.699], [-0.97, 7.907, 16.659], [-0.982, 3.113, 16.671], [3.549, 4.719, 16.71], [-3.247, 4.706, 16.657], [1.274, 6.306, 16.657], [-0.959, 0.72, 18.084], [-3.237, 7.116, 18.122], [-3.242, 2.31, 18.091], [1.281, 3.914, 18.084], [-5.501, 3.908, 18.066], [-0.97, 5.519, 18.072]]}}], "notes_on_the_results": {"notes": ["in cells 1, 2, 3 and 4 the two interfaces together are rich in the semiconductor's anions, as the search could choose among a face's endings and add atoms; a real contact with fewer to draw on could have another barrier", "the chemical potentials given are in the middle of the range that the two crystals allow; the search could add or remove atoms at those, as if from a reservoir, and the interface energy includes what that gained; had the two crystals been their only source, with pure elements left over, the same cells would give about 1.0 J/m², or less if those elements reacted in turn", "at hole barriers under 0.23 eV the Fermi level is inside r²SCAN's own valence band, whose holes may hold the barrier up", "in 1 of its 4 cells the two crystals have mixed, so the interface isn't abrupt: the barrier there is that of the mixed layer found, and not of the contact's own crystal and face, and the interface energy includes the heat of that reaction, as far as this thin cell and short search let it go"]}, "run_times": ["structure search with the learned potential PET-MAD, 5 runs (111 to 156 atoms): 679 to 959 s each on 16 vCPUs (AMD EPYC).", "r²SCAN relaxation in our DFT code, 4 runs (111 to 156 atoms): 47 to 78 s each on 16 vCPUs (AMD EPYC).", "r²SCAN single point in our DFT code (111 atoms): 163 s on 16 vCPUs (AMD EPYC).", "r²SCAN single point in our DFT code, 3 runs (117 to 156 atoms): 77 to 134 s each on 16 vCPUs (AMD EPYC, Intel Xeon)."]}